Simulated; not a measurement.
{"formula": "Ba2Mg5Ga3", "space_group": "Ibam", "property": "orbital make-up of the electronic states", "method": {"name": "r²SCAN, with Löwdin's projections of the states", "program": "our DFT code", "known_error": "In our tests on 61 crystals, our DFT code and VASP agreed within 0.05 eV on a centre and 1 point on a share nine times in ten, but another choice of orbitals often changes a share by 10 to 60% of itself, and typically moves a centre by 0.1 eV, or by 0.3 for an early metal's d and 0.7 for a metal's p."}, "notes": ["Our DFT code projects the states on free atoms' orbitals, made orthogonal by Löwdin's method, and our own script averages over energy, so counts and shares are approximate.", "A shell's centre is the mean energy of the middle 80% of its filled states, over all its element's atoms, and its marks are the means around their 10% and 90% points. Its count includes its share of the bonds, so a formally empty shell has one too.", "Energies are from the Fermi level, and states are counted down to −17 eV. A shell may have gaps between its marks, so its centre is a mean and needn't be a level. Weight in a distant band can pull a mark far out, and the centre too.", "Densities of states are of both spins, and are converged to about 5%, except beside narrow peaks and in dips. Those at the Fermi level are averaged over about 0.1 eV, so beside a steep edge they take in its tail.", "The rest of the states lies in shells that aren't named, such as most elements' outer s, or in no orbital, as between the atoms. Most metals' empty p shells aren't projected on, so their neighbours' counts and shares take in part of that weight.", "The empty d shell of Ba is projected on for the shares, and not for the counts.", "The d shell of Ba is wide enough to take in part of the neighbours' states, so its weight at the Fermi level can be too high.", "These states are calculated without spin–orbit coupling, which would split Ba 5p."], "values": {"filled_shells": {"Ba 5p": {"electrons_per_atom": 6.0, "centre_eV": -13.62, "lower_mark_eV": -13.7, "upper_mark_eV": -13.5}, "Ga 4s": {"electrons_per_atom": 1.7, "centre_eV": -5.81, "lower_mark_eV": -7.0, "upper_mark_eV": -2.4}, "Ga 4p": {"electrons_per_atom": 3.5, "centre_eV": -1.36, "lower_mark_eV": -3.6, "upper_mark_eV": -0.2}}, "states_at_the_fermi_level_per_eV_per_atom": 0.61, "mean_states_per_eV_per_atom_in_ranges_from_the_fermi_level": {"−1.5 to 0 eV": 0.61, "−0.3 to 0 eV": 0.69, "0 to 0.3 eV": 0.5, "0 to 1.5 eV": 0.34}, "shares_at_the_fermi_level_percent": {"Ga 4p": 50, "Ba 5d": 30, "Ga 4s": 2, "the rest": 18}, "states_at_the_fermi_level_per_eV_per_atom_of_its_element": {"Ba 5d": 0.91, "Ga 4s": 0.031, "Ga 4p": 1.02}}, "structure": {"cell": {"a": 11.689, "b": 13.757, "c": 6.811}, "sites": [["Ba", "8j", 0.2409, 0.3771, 0], ["Mg", "4a", 0, 0, 0.25], ["Mg", "8g", 0, 0.2309, 0.25], ["Mg", "8j", 0.1256, 0.6146, 0], ["Ga", "4b", 0.5, 0, 0.25], ["Ga", "8j", 0.137, 0.1231, 0]], "relaxed_in": "r²SCAN", "starting_structure": "a calculated one from the Alexandria database"}, "ground_state": {"method": "r²SCAN", "program": "our DFT code", "energy_above_hull_meV_per_atom": 55, "magnetic_order": "none"}, "notes_on_the_results": {"notes": ["Within 1.5 eV of the Fermi level the density of states, per eV and atom and averaged over about 0.1 eV, is highest (0.90) at −0.55 eV. It stays above half of that from −1.03 to +0.23 eV. Within 1.5 eV of the Fermi level it is lowest (0.23) at +1.15 eV."]}, "run_times": {"this_property": ["Our DFT code, r²SCAN single point with density of states, 2 runs (20 atoms, 6×6×6 k-mesh, 11×11×11 k-mesh for the density of states): 2.2 to 3.4 min each on 16 vCPUs (Intel Xeon).", "Of these, the runs added for the analysis of the shells (methods run: r²SCAN) used 36 vCPU-minutes.", "Of these, the runs added for the analysis of the Fermi level (methods run: r²SCAN) used 55 vCPU-minutes.", "A calculation may also rest on runs that weren't added for it."]}}